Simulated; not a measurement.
{"step": "MoF2* → MoF* + F*", "face": "hexagonal MoSi₂(10-11)", "about": "Part of a network of reactions for the thermal atomic layer deposition of MoSi2 on itself. The slab was cut from the crystal at rev-vdW-DF2's lattice (a = 4.612, c = 6.600 Å), and is 6.8 Å thick, with its lowest 45% of atoms held and Si outermost. In rev-vdW-DF2 it had the lowest surface energy, by only 0.7%, of 24 endings of 6 low-index faces that aren't polar, each in its smallest cell, at chemical potentials midway between those of the film's equilibria with its two neighbouring solids. In rev-vdW-DF2's tests of this slab with Cl, CO and an adatom, a finer k-mesh than the energies' moved an energy of adsorption by up to 0.02 eV (1.5%), a wider cell (where the site was the same) by 0.02 eV (1.3%), and more held layers by 0.03 eV (2.0%), where the percentages are of those energies' mean size. The solid MoSi2 of a cycle's reactions is the usual form, against which this one's static energy is +0.028 eV an atom in rev-vdW-DF2. The film is taken to be this form of the crystal, though it may grow in another, or be amorphous.", "method": "Plane-wave PAW DFT in our DFT code. rev-vdW-DF2 made the structures and vibrations, from starts that learned potentials proposed, and r²SCAN+rVV10, optB88-vdW and RPBE are single points on those structures. optB88-vdW is close kin to rev-vdW-DF2, so their agreement shows little, and RPBE has no dispersion, so it binds large fragments too weakly. A star marks what is adsorbed. Each fragment is alone in its cell on a clean face, where a film that grows is crowded and rough. Energies are electronic, with no zero-point energy unless they say so. The slab is Mo18Si42, with its lowest 27 atoms held, in a cell of 1.07 nm² by 22.5 Å, with a dipole correction. Its k-mesh is 2×2 shifted for structures and 3×3 for energies, which are extrapolated from a Gaussian smearing of 0.2 eV. Each energy had a search for lower electronic states. rev-vdW-DF2's also tested for a magnet, and the other methods have spin only where it found one. Wavenumbers are with the slab held still, so by the reduced mass the stretch of a bond to one of its atoms is too low, by up to about half where that atom is much the lighter. Reactants and products are each at their lowest found, and apart, from runs that aren't among those timed here. Atoms count as bonded within 1.22 times the sum of their covalent radii plus 0.1 Å, and hollows of different stacking aren't told apart.", "search": "The learned potential PET-MAD began 18 scans and 40 guesses with the bonds half made, and refined the lowest, which it also tried at 24 other places. Another learned potential climbed from 32 copies of the lowest tops. DFT tried 2 of the lowest paths, and a lower one may exist. Moves between sites and conformers are taken to be faster than the step. One calculator jumped between all these structures, which is the likely cause of any warning on its trajectory's energy.", "known_errors": ["Against 15 barriers of small molecules on Ru, Rh, Ir and NiAl, derived from measurements (three are those of functionals that match molecular beams, one of them RPBE), the mean absolute error was 0.41 eV (46% of the mean size) in rev-vdW-DF2, 0.50 (55%) in r²SCAN+rVV10, 0.35 (39%) in optB88-vdW and 0.16 (18%) in RPBE. On average rev-vdW-DF2 put the 7 from the gas 0.56 eV (77%) too low, the 5 splittings on the surface 0.29 eV (31%) too low and the 3 recombinations 0.28 eV (22%) too high. In rev-vdW-DF2, 29 differences between them of over 0.2 eV (0.87 on average) were 58% off, and 86% had the right sign. So rev-vdW-DF2 missed our pass mark (0.2 eV and 25%, with differences under 50% off and 85% right in sign). RPBE met it. Trends between faces are barely tested. No measured case had a halogen, a precursor or a large ligand, or was on Mo or a silicide.", "In all 26 whole reactions that were checked against tabulated enthalpies (of metal halides, carbonyls and RuO₄), all four methods put the way from the gaseous precursor to the film too far uphill, by a mean 1.6 to 1.9 eV a molecule (47% to 57% of the mean size). Their spread doesn't show this error, and how it's shared among the steps is unknown.", "A random 162 steps were searched again on PET-MAD alone, about three times as hard and from another seed. In rev-vdW-DF2 its top was over 0.1 eV lower (about 14% of a typical barrier) in 24, and that much higher in 11. Only 10 of the lower ones were converged saddles that lead to the products, and those were at most 0.5 eV lower.", "As a test of the program alone, VASP made r²SCAN+rVV10 single points on the same structures for 1099 steps of smaller fragments without spin. Its barriers differed from our DFT code's by a mean 0.004 eV (0.6% of their mean size), and by at most 0.03."], "outcome": "The top is a saddle that was converged on DFT's forces, with a negative curvature along its mode. DFT relaxations from its two sides gave the structures before and after it. Those could stop at 0.05 eV/Å, so either may be a shelf and no true minimum. The saddle's mode hardly changes the reacting Mo–F distance, so it's mainly another motion, such as a turn, a slide or an approach to the slab.", "top_above_the_reactants_eV": {"rev-vdW-DF2": 0.43, "r²SCAN+rVV10": 0.57, "optB88-vdW": 0.36, "RPBE": 0.4, "range": "0.21 eV, 48% of their mean size (0.21 eV without RPBE)"}, "reaction_energy_eV": {"rev-vdW-DF2": -0.53, "r²SCAN+rVV10": -0.67, "optB88-vdW": -0.52, "RPBE": -0.66, "range": "0.15 eV, 25% of their mean size (0.15 eV without RPBE)", "signs": "agree"}, "rates": {"about": "By transition-state theory, at kT/h over the highest in free energy of the top and the two sides, with no tunnelling, diffusion or count of equivalent paths. Where two fragments meet, a constant is per site, and is to be multiplied by both coverages. The adsorbate's atoms vibrate harmonically on a rigid slab, with imaginary modes and those under 50 cm⁻¹ raised to that, which understates the entropy of what is loosely bound.", "°C": [200, 300, 400], "forward": {"rev-vdW-DF2_zero_point_change_to_the_top_eV": -0.01, "rev-vdW-DF2_prefactor_over_the_top_at_300_°C_per_s": "6.0e+12", "log10_rate_constant_per_s": {"rev-vdW-DF2": [8.3, 9.1, 9.6], "r²SCAN+rVV10": [6.8, 7.9, 8.6], "optB88-vdW": [9.0, 9.7, 10.1], "RPBE": [8.6, 9.4, 9.9], "range": [2.2, 1.8, 1.5], "range_without_RPBE": [2.2, 1.8, 1.5]}}, "backward": {"rev-vdW-DF2_zero_point_change_to_the_top_eV": -0.02, "rev-vdW-DF2_prefactor_over_the_top_at_300_°C_per_s": "6.5e+12", "log10_rate_constant_per_s": {"rev-vdW-DF2": [2.7, 4.5, 5.8], "r²SCAN+rVV10": [-0.2, 2.1, 3.7], "optB88-vdW": [3.6, 5.2, 6.4], "RPBE": [1.7, 3.7, 5.0], "range": [3.8, 3.1, 2.7], "range_without_RPBE": [3.8, 3.1, 2.7]}}}, "in_rev-vdW-DF2": {"apart": {"MoF2*": "Mo to 2 Mo and 4 Si; F to 1 Si", "MoF*": "Mo to 2 Mo and 3 Si", "F*": "F to 1 Si"}, "along_the_path": {"before": {"eV_against_the_top_on_the_structures_mesh": -0.42, "parting_Mo1–F3_Å": 2.37, "bonded": "Mo to 2 Mo and 3 Si; F to 1 Si"}, "top": {"eV_against_the_top_on_the_structures_mesh": 0.0, "parting_Mo1–F3_Å": 3.37, "bonded": "Mo to 2 Mo and 4 Si; F to 1 Si"}, "after": {"eV_against_the_top_on_the_structures_mesh": -0.72, "parting_Mo1–F3_Å": 3.48, "bonded": "Mo to 3 Mo and 3 Si; F to 1 Si"}}, "at_the_top": {"bonds_to_the_slab_Å": {"Mo1–Mo(s)": [2.54, 2.67], "Mo1–Si(s)": [2.62, 2.63, 2.75, 2.94], "F3–Si(s)": [1.64]}, "own_bonds_Å": {"Mo1–F2": 1.88}, "bader_charge_e": -0.72, "bader_charges_e": {"Mo1": 0.76, "F2": -0.61, "F3": -0.86}, "work_function_eV": {"clean": 5.07, "with_it": 5.61}, "d_band_centre_of_the_bonded_atoms_when_clean_eV": -0.19, "largest_move_of_a_slab_atom_Å": 0.87, "wavenumbers_cm-1": "61 92 103 122 136 170 177 586 624", "structure_Å": "Mo1 0.00 0.00 0.45; F2 0.63 -0.01 2.22; F3 -1.86 -2.53 1.69; Si(s) -1.34 -0.22 -2.16; Mo(s) 1.15 -0.73 -1.70; Mo(s) -0.34 2.07 -1.21; Si(s) 2.11 1.48 -0.50; Si(s) -1.44 -2.17 0.14; Si(s) -2.50 0.64 0.02"}}, "doubts": ["Some of these results are doubtful; see the notes after them."], "notes_on_the_results": {"doubts": ["On a rigid slab the saddle has no imaginary mode, so its lowest one is left out of the rates.", "The top moves an atom of the slab by 0.87 Å, so it doesn't simply lie on the face as that was cut."]}, "run_times": ["a search for a fragment's poses with the learned potential PET-MAD (63 atoms): 321 s on 16 vCPUs (AMD EPYC).", "a search for a step's saddles with the learned potential PET-MAD (63 atoms): 1,295 s on 16 vCPUs (Intel Xeon).", "rev-vdW-DF2 search for a saddle and its ends in our DFT code, with the learned potential PET-MAD choosing the steps, 2 runs (63 atoms): 238 to 978 s each on 16 vCPUs (AMD EPYC, Intel Xeon).", "rev-vdW-DF2 relaxation of a slab in our DFT code (60 atoms): 35 s on 16 vCPUs (Intel Xeon).", "rev-vdW-DF2 single point on a slab in our DFT code, with a search for lower electronic states, 3 runs (60 to 63 atoms): 17 to 202 s each on 16 vCPUs (AMD EPYC).", "r²SCAN+rVV10 single point on a slab in our DFT code, with a search for lower electronic states, 2 runs (60 to 63 atoms): 55 to 61 s each on 16 vCPUs (AMD EPYC).", "optB88-vdW single point on a slab in our DFT code, with a search for lower electronic states, 2 runs (60 to 63 atoms): 29 to 101 s each on 16 vCPUs (AMD EPYC, Intel Xeon).", "RPBE single point on a slab in our DFT code, with a search for lower electronic states, 2 runs (60 to 63 atoms): 23 to 34 s each on 16 vCPUs (AMD EPYC, Intel Xeon).", "searches for saddles and their ends with a learned potential, and not DFT (63 atoms): 11 s on one shared H100.", "rev-vdW-DF2 force constants of an adsorbate by finite differences in our DFT code (63 atoms): 116 s on 16 vCPUs (AMD EPYC)."]}